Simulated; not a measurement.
{"formula": "Li4Tm3YSe8", "space_group": "R-3m", "property": "effective masses", "method": {"name": "r²SCAN without spin–orbit coupling or phonons, as the bare bands' conductivity masses, averaged over each edge's carriers at 300 K", "program": "Our DFT code and BoltzTraP2 26.3.1", "known_error": "We have no test with 4f electrons in the core, and in our tests against HSE06 with spin–orbit coupling, r²SCAN's mean masses were 8% off for the electrons of 12 semiconductors and 13% off for the holes of nine, which were mostly too light."}, "notes": ["A carrier's mass is the harmonic mean over directions.", "The distance to the next band is the least at one k-point, among the states within 0.1 eV of the edge.", "Real 4f levels, which are left out, can lie within the gap, and then take the place of a band edge.", "The calculated cell is nearly 4 copies of a smaller one. That folds the bands, so the next band can be the same one, brought from another wavevector.", "The remaining notes are on the crystal's structure and ground state.", "Tm is calculated as trivalent, with its 4f electrons held in the core, so their moment and levels are left out. Its PAW file is pslibrary's, regenerated with an added f projector that was set by agreement with VASP.", "Tm's empty 4f level may really lie below the conduction band, and narrow the gap.", "The gap in r²SCAN is usually too narrow, unless a real 4f level lies inside it."], "structure": {"cell": {"a": 8.034, "c": 19.423}, "sites": [["Li", "3a", 0, 0, 0], ["Li", "9e", 0.5, 0, 0], ["Tm", "9d", 0.5, 0, 0.5], ["Y", "3b", 0, 0, 0.5], ["Se", "6c", 0, 0, 0.2493], ["Se", "18h", 0.165, 0.835, 0.0834]], "relaxed_in": "r²SCAN", "starting_structure": "a calculated one from the Alexandria database"}, "values": {"electron_mass_mₑ": 0.48, "electron_masses_by_direction_mₑ": {"in the ab plane": 0.44, "along c": 0.6}, "electron_density_of_states_mass_mₑ": 1.0, "effective_density_of_conduction_states_at_300_K_per_cm3": 2.6e+19, "distance_to_the_next_conduction_band_eV": 0.0, "hole_mass_mₑ": 0.78, "hole_masses_by_direction_mₑ": {"in the ab plane": 1.7, "along c": 0.37}, "hole_density_of_states_mass_mₑ": 2.3, "effective_density_of_valence_states_at_300_K_per_cm3": 8.5e+19, "distance_to_the_next_valence_band_eV": 0.0}, "ground_state": {"method": "r²SCAN", "program": "our DFT code", "energy_above_hull_meV_per_atom": 1, "magnetic_order_without_4f_moments": "none"}, "notes_on_the_results": {"notes": ["Two bands meet at the conduction bottom, to within 5 meV."]}, "run_times": {"this_property": ["Our DFT code, r²SCAN single point with band energies, 2 runs (16 atoms, 3×3×3 k-mesh): 10 s (bands at 1 k-point) and 28 s (bands at 26 k-points) on 4 vCPUs (Intel Xeon).", "Our DFT code, r²SCAN single point with band energies, 5 runs (16 atoms, 3×3×3 k-mesh): from 11 s (bands at 116 k-points) to 42 s (bands at 67 k-points) on 16 vCPUs, summing to 2.3 min.", "BoltzTraP2, band interpolation and Boltzmann transport (16 atoms, 6 bands, 410 irreducible k-points): 19 s on 4 vCPUs (AMD EPYC).", "Together these used 40 vCPU-minutes."]}}